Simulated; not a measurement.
{"formula": "Ca2Mg(PO4)2·2H2O", "space_group": "P-1", "property": "point defect", "of": {"defect": "Mg vacancy"}, "method": {"name": "HSE06 supercell at one k-point, with the atoms held where r²SCAN left them after a search in PBEsol, and corrected for its size", "program": "VASP 6.6.1, with our DFT code for the band gap and the permittivities, and pydefect 0.10.1 for the correction", "known_error": "This sort of defect wasn't checked systematically, but donors' levels deeper than 0.1 eV were 0.3 eV from measured ones on average, and anion vacancies' 0.5 eV; it binds localised holes less deeply than our study in r²SCAN, by up to 2 eV in the widest gaps."}, "notes": ["Charges from +4 to −2 were calculated, in a supercell of 95 atoms whose images lie 10.1 Å apart. There, at one mean-value k-point, away from Γ, VASP relaxed 57 defect structures with PBEsol, and then, with r²SCAN, the best at each charge that the defect held. A relaxation stops, often at its first step in the second functional, once it is predicted to gain under 4 meV more in the first or 8 meV in the second, and that gain is counted. One that runs out of steps may have up to 50 meV left. The size correction (after Kumagai and Oba) uses a static permittivity of 7.0 to 9.0 by axis.", "VASP then ran HSE06 on six of the defect's structures and on the perfect cell, with the atoms held. Those are the states that were stable in r²SCAN or might become so, and the hybrid hasn't tested any other charge. The valence-band top is the perfect cell's highest level, moved by r²SCAN's step from its k-point to the true top, and the gap of 7.5 eV is HSE06's by our DFT code.", "Only the nearest neighbours are listed, so longer bonds may be left out.", "The remaining notes are on the crystal's structure and ground state.", "The gap in r²SCAN is typically 20 to 30% too narrow, by our tests."], "caution": "Some of these results are doubtful; see the notes after them.", "structure": {"cell": {"a": 5.438, "b": 5.718, "c": 6.779, "alpha": 107.44, "beta": 97.22, "gamma": 108.65}, "sites": [["Ca", "2i", 0.3479, 0.6987, 0.2391], ["Mg", "1a", 0, 0, 0], ["H", "2i", 0.0803, 0.1698, 0.6831], ["H", "2i", 0.1457, 0.1231, 0.3974], ["P", "2i", 0.3359, 0.6658, 0.7559], ["O", "2i", 0.0686, 0.9497, 0.2779], ["O", "2i", 0.1063, 0.666, 0.8719], ["O", "2i", 0.2799, 0.3769, 0.6144], ["O", "2i", 0.3655, 0.8425, 0.6244], ["O", "2i", 0.4038, 0.2543, 0.0713]], "relaxed_in": "r²SCAN", "starting_structure": "a measured one from the Crystallography Open Database"}, "values": {"host_band_gap_eV": 7.47, "stable_charges": [2, 1, 0, -2], "transition_levels": [{"charges": "+2/+1", "above_valence_band_eV": 0.38, "below_conduction_band_eV": 7.09}, {"charges": "+1/0", "above_valence_band_eV": 1.18, "below_conduction_band_eV": 6.3}, {"charges": "0/-2", "above_valence_band_eV": 1.78, "below_conduction_band_eV": 5.69}]}, "ground_state": {"method": "r²SCAN", "program": "our DFT code", "energy_above_hull_meV_per_atom": 0, "magnetic_order": "none"}, "notes_on_the_results": {"notes": ["As the Fermi level rises through the gap, the defect's charge goes from +2 to +1, then 0, then −2. (+2/+1) lies 0.38 eV above the valence-band top and 7.09 eV below the conduction-band bottom. (+1/0) lies 1.18 eV above the valence-band top and 6.30 eV below the conduction-band bottom. (0/−2) lies 1.78 eV above the valence-band top and 5.69 eV below the conduction-band bottom. It takes more than one electron at once (negative U), and there the charge −1 lies 0.43 eV higher.", "Counting from the valence-band top, the study from r²SCAN's energies, in the same gap, has (+2/+1) at 0.42 eV; (+1/−1) unsettled at 1.16 eV; (−1/−2) at 2.36 eV. That study's energy at a charge of −1 isn't plain r²SCAN's, whose self-interaction tends to spread a carrier. The trapped hole's energy is taken from its orbital, as calculated in the same structure without that carrier.", "At a charge of −2, one H atom nearby moves 1.9 Å towards the site, and then has 1 O at 0.97 Å. At a charge of 0, one H atom nearby moves 3.4 Å, into the empty site, and then has 1 O at 1.06 Å, and two O have formed a bond of 1.48 Å. At a charge of +1, with one unpaired electron and 65% of the atoms' spin on one O, one H atom nearby moves 3.6 Å, into the empty site, and then has 1 O at 1.01 Å, and two O have formed a bond of 1.38 Å. At a charge of +2, one H atom nearby moves 3.6 Å, into the empty site, and then has 1 O at 0.98 Å, and two O have formed a bond of 1.37 Å.", "At a charge of +2, HSE06 leaves a force of 1.3 eV/Å, net of any in the perfect cell, on an atom, so that state might gain up to some tenths of an eV by relaxing. With self-interaction taken out, the study in r²SCAN traps a hole 2.36 eV from the valence-band top, at a charge of −1. Methods can differ by half an eV or more on such a carrier, even on one structure.", "At a charge of +4 at least one starting structure didn't settle, or rearranged the whole cell, and is left out. At a charge of 0 or above, the vacancy's holes can bond the anions around it in many ways. So further starting structures brought those anions together, or moved one towards the empty site. The most promising new structures, if any, were also relaxed in r²SCAN, and count where it finds them clearly lower. A still lower one isn't ruled out.", "In the study in r²SCAN, the last hole at a charge of +2 is bound hardly more deeply, if at all, than one that traps itself in the perfect crystal, which gains 1.02 eV with its self-interaction avoided. So it may belong or pass to the host, and that charge may not be stable. HSE06 often makes so wide a gap too narrow, by a few tenths of an eV or, in the widest, by over 2 eV, so levels may lie further from one edge or both than is given, and one just inside the true gap may be missed."]}, "run_times": {"this_property": ["Our DFT code, r²SCAN single point (19 atoms, 60 k-points): 15 s on 4 vCPUs (Intel Xeon).", "Our DFT code, HSE06 single point with band energies (19 atoms, 36 k-points, bands at 1 k-point): 45 s on 16 vCPUs (Intel Xeon).", "Our DFT code, r²SCAN single point with band energies (19 atoms, 120 k-points, bands at 4 k-points): 6 s on 16 vCPUs (Intel Xeon).", "Our DFT code, r²SCAN DFPT Γ-point phonons, permittivity and Born charges with their ground state (19 atoms, 60 k-points, further k-points of its own for the field's response): 32 s on 16 vCPUs (AMD EPYC).", "pydefect, finite-size charge corrections, 71 runs: 2 to 4 s each on 4 vCPUs, summing to 2.8 min.", "Its runs, timed or not, include those on the perfect crystal, and the semilocal search for the defect's structures."]}}